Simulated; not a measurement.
{"formula": "La2Rh4Sb3", "space_group": "Cmce", "property": "electric field gradients and quadrupole couplings", "method": {"name": "r²SCAN", "program": "dft", "known_error": "In our tests on 74 crystals, 83 quadrupole couplings of various elements lay typically 10% from the measured ones, and within 25% four times in five, though small ones can be far off."}, "notes": ["The gradients are for atoms at rest. Vzz is the tensor's principal value of largest size. A coupling is the size of eQVzz/h, for the isotope's tabulated quadrupole moment Q (Stone, IAEA, INDC(NDS)-0833, 2021). A site's number counts its element's sites in the structure's order.", "Spin–orbit coupling is left out, which can move the gradients at and beside Sb. In our tests it moved some heavy elements' by next to nothing, and Bi's in Bi₂Se₃ by over half."], "caution": "Some of these results are doubtful; see the notes after them.", "structure": {"cell": {"a": 6.232, "b": 16.166, "c": 7.373}, "sites": [["La", "8f", 0, 0.1028, 0.4219], ["Rh", "8e", 0.25, 0.4266, 0.25], ["Rh", "8f", 0, 0.1723, 0.0147], ["Sb", "4a", 0, 0, 0], ["Sb", "8e", 0.25, 0.2611, 0.25]], "relaxed_in": "r²SCAN", "starting_structure": "a calculated one from the Alexandria database"}, "values": {"sites": {"La": {"Vzz_1e21_V_per_m2": 6.8, "asymmetry": 0.9, "isotope": "139La", "quadrupole_coupling_size_MHz": 33.9, "highest_NQR_line_MHz": 6.64}, "Rh1": {"Vzz_1e21_V_per_m2": 13.0, "asymmetry": 0.38}, "Rh2": {"Vzz_1e21_V_per_m2": -1.99, "asymmetry": 0.18}, "Sb1": {"Vzz_1e21_V_per_m2": 5.83, "asymmetry": 0.3, "Vzz_axis": "at 81° to its shortest bond (to Rh)", "isotope": "121Sb", "quadrupole_coupling_size_MHz": 76.6, "highest_NQR_line_MHz": 22.6}, "Sb2": {"Vzz_1e21_V_per_m2": 16.9, "asymmetry": 0.75, "Vzz_axis": "at 90° to its shortest bond (to Rh)", "isotope": "121Sb", "quadrupole_coupling_size_MHz": 222, "highest_NQR_line_MHz": 61.1}}}, "ground_state": {"method": "r²SCAN", "program": "dft", "energy_above_hull_meV_per_atom": 44, "magnetic_order": "none"}, "notes_on_the_results": {"notes": ["By Löwdin's projections, Sb1's p orbital along the axis of Vzz holds 1.14 electrons, and the two across it 1.17 each on average; Sb2's p orbital along the axis of Vzz holds 1.00 electrons, and the two across it 1.16 each on average. These counts move charge from anions to cations, so they compare only between sites with like neighbours, and to about 0.03 electron. In our tests an imbalance of under 0.2 electron followed the gradient poorly.", "At La, Rh1 and Rh2, a coarser mesh of k-points may change the gradient by up to a quarter, or by 0.04 × 10²¹ V/m² where it is small.", "Where the asymmetry is near 1, Vzz's sign and axis say little."]}, "run_times": {"this_property": ["r²SCAN single point with electric field gradients, 2 runs (18 atoms): 20 s (240 k-points) and 47 s (480 k-points) on 16 vCPUs (Intel Xeon).", "r²SCAN single point (18 atoms, 240 k-points): 31 s on 16 vCPUs (AMD EPYC).", "Together these used 26 vCPU-minutes."]}}